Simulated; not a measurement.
{"formula": "KBiGeO4", "space_group": "P2_1/m", "property": "band gap", "method": {"name": "HSE06, without phonons or spin–orbit coupling, but for the values that name the coupling", "program": "dft", "known_error": "In our tests on 56 compounds of Tl, Pb or Bi, HSE06 without spin–orbit coupling missed the measured gap by 0.5 eV on average, and was usually too wide."}, "notes": ["HSE06's band edges were sought on its k-mesh, at points where the ground state's bands lie at or near their edges, and where its own levels pointed to a narrower gap. So a place that symmetry doesn't fix is usually taken from those bands, and is only rough.", "The change that spin–orbit coupling makes to the gap is from HSE06 made self-consistent with it.", "In our tests on 16 gaps under 4 eV, HSE06 with the coupling was 0.2 eV narrower than measured on average, and it can be 1 eV narrower in an ionic crystal.", "Coordinates of k are in the reciprocal axes of the conventional cell."], "structure": {"cell": {"a": 6.196, "b": 5.922, "c": 7.451, "beta": 113.8}, "sites": [["K", "2e", 0.1866, 0.25, 0.4571], ["Bi", "2e", 0.295, 0.25, 1.0149], ["Ge", "2e", 0.7669, 0.25, 0.8033], ["O", "2e", 0.9615, 0.25, 0.6895], ["O", "2e", 0.9717, 0.25, 0.0558], ["O", "4f", 0.4186, 0.5128, 0.237]], "relaxed_in": "r²SCAN", "starting_structure": "a calculated one from the Alexandria database"}, "values": {"band_gap_eV": 4.23, "gap_type": "indirect, but nearly direct", "valence_top_at": "near k = (0.52, 0.27, −0.44)", "conduction_bottom_at": "near k = (0.5, 0.36, −0.01)", "least_direct_gap_eV": 4.25, "least_direct_gap_at": "near k = (0.5, 0.35, −0.01)", "band_gap_with_spin_orbit_eV": 3.98, "least_direct_gap_with_spin_orbit_eV": 3.99}, "ground_state": {"method": "r²SCAN", "program": "dft", "energy_above_hull_meV_per_atom": 41, "band_gap_eV": 3.49, "band_gap_with_spin_orbit_eV": 3.23, "magnetic_order": "none"}, "run_times": {"this_property": ["HSE06 single point with band energies, 2 runs (14 atoms): 28 s (24 k-points, bands at 8 k-points) and 31 s (20 k-points, bands at 5 k-points) on 16 vCPUs (Intel Xeon).", "HSE06+SOC single point with band energies (14 atoms, 20 k-points, bands at 5 k-points): 73 s on 16 vCPUs (Intel Xeon).", "Together these used 35 vCPU-minutes."]}}